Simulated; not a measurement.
{"formula": "ScAg", "space_group": "Pm-3m", "property": "relaxed structure and ground state", "method": {"name": "r²SCAN0", "program": "dft", "in_general": "The crystal is relaxed with density functional theory in a plane-wave PAW code, using r²SCAN0, a hybrid of r²SCAN with a quarter of exact exchange, with spin. DFT starts from a learned potential's guess (PET-MAD or PET-OMat) where that lies near the starting structure, and from the starting structure too where the guess goes far. A few collinear magnetic orders are tried wherever a moment survives, and the relaxation keeps the starting symmetry unless such an order lowers it. All this is at 0 K, for perfectly ordered crystals, without zero-point energy, spin–orbit coupling, a Hubbard U or long-range dispersion forces. Here r²SCAN relaxes each crystal first and searches its magnetic orders. r²SCAN0 then relaxes it again on a coarser k-mesh, and its energy is corrected to the usual mesh by the change that r²SCAN shows between the two. In HSE06, where we tested it, that leaves an error of about 2 meV per atom in an insulator, and up to 20 in a metal. Where both functionals give a crystal no moments and a gap of over 0.15 eV, and r²SCAN shows that the coarser mesh displaces its structure, that is corrected in the same way."}, "notes": ["r²SCAN0 began from r²SCAN's result, and ran on a coarser k-mesh. Its energy is corrected to the usual mesh by the change that r²SCAN shows between the two, which in a metal leaves it uncertain by 5 to 20 meV per atom."], "structure": {"cell": {"a": 3.419}, "sites": [["Sc", "1a", 0, 0, 0], ["Ag", "1b", 0.5, 0.5, 0.5]], "relaxed_in": "r²SCAN0", "starting_structure": "a measured one from the Crystallography Open Database", "before_relaxation": {"space_group": "Pm-3m", "cell": {"a": 3.412}, "sites": [["Sc", "1a", 0, 0, 0], ["Ag", "1b", 0.5, 0.5, 0.5]]}}, "values": {"volume_Å3_per_atom": 19.98, "density_g_per_cm3": 6.35, "formation_energy_eV_per_atom": -0.24, "band_gap_eV": 0.0, "magnetic_order": "none"}, "measured": ["Measured at an unlisted temperature: a = 3.412 Å (Transactions of the Metallurgical Society of AIME 224, 1082, 1962; COD 1509537). The relaxed volume is 0.6% larger."], "notes_on_the_results": {"notes": ["Relaxed ScAg: space group Pm-3m, 2 atoms in the primitive cell, 19.98 Å³ per atom, 6.35 g/cm³", "Neighbours: Sc has 8 Ag at 2.96 Å and 6 Sc at 3.42 Å. Ag has 8 Sc at 2.96 Å and 6 Ag at 3.42 Å.", "Formation energy: −0.240 eV per atom, from hcp Sc (space group P6_3/mmc, ferromagnetic in the lowest state that our search found in r²SCAN0, unlike the real metal) and fcc Ag (space group Fm-3m).", "Magnetism: no moments. No lower state with moments came from a search in r²SCAN.", "r²SCAN had relaxed the crystal to 19.92 Å³ per atom.", "Band gap (r²SCAN0): none, so it is a metal."]}, "run_times": {"this_calculation": ["r²SCAN single point, 12 runs: from 3 s (2 atoms, 1,372 k-points, spin-polarised, light settings) to 7 s (4 atoms, 864 k-points, spin-polarised, light settings) on 4 vCPUs, summing to 58 s.", "r²SCAN relaxation, 2 runs (2 atoms): 6 s (5,324 k-points, 3 steps) and 8 s (2,916 k-points, 5 steps) on 4 vCPUs.", "r²SCAN0 relaxation (2 atoms, 1,024 k-points, 4 steps): 2.2 min on 16 vCPUs (AMD EPYC).", "Together these used 39 vCPU-minutes."]}}